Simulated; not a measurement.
{"formula": "WMoS4", "space_group": "P-3m1", "property": "Seebeck coefficient against doping and temperature", "of": {"carriers": "holes"}, "method": {"name": "Boltzmann equation at a constant relaxation time, on HSE06's bands with spin–orbit coupling, as our own script fitted them to its levels and r²SCAN's", "program": "The DFT code and BoltzTraP2 26.3.1", "known_error": "In our tests on 16 doped crystals with gaps under 1 eV in r²SCAN, it missed 66 measured coefficients by 20 μV/K in the median, and nine in ten by under 70. Our checks add no k-points between the lines that a note describes, so a value can occasionally be off by several times what they show, above all where many bands cross near an edge, as in a supercell."}, "notes": ["Each mass is that of one parabolic band with as many holes and the same conductivity or Seebeck coefficient.", "While one sign of carrier conducts, the coefficient depends on how the relaxation time changes with energy, and not on its length. The second set of values has scattering in proportion to the density of states, which in doped crystals missed measurements by more, nearly always falling short, and sometimes had the wrong sign.", "Doping only moves the Fermi level in the static crystal's bands, which is crude at 10²¹ per cm³. Phonon drag and polarons are left out, and whether the crystal can be so doped or so heated isn't calculated."], "caution": "Some of these results are doubtful; see the notes after them.", "values": {"net_doping_per_cm3": [1e+18, 1e+19, 1e+20, 1e+21], "seebeck_coefficient_microvolt_per_K": {"300 K": [447, 251, 75, 32], "600 K": [523, 326, 144, 59], "900 K": [580, 385, 200, 82]}, "seebeck_coefficient_with_scattering_by_density_of_states_microvolt_per_K": {"300 K": [430, 238, 67, 18], "600 K": [500, 302, 108, 27], "900 K": [535, 337, 142, 33]}, "seebeck_coefficient_by_axis_microvolt_per_K": {"a": {"300 K": [452, 255, 75, 29], "600 K": [523, 325, 139, 57], "900 K": [575, 380, 194, 81]}, "c": {"300 K": [367, 168, 83, null], "600 K": [537, 352, 267, 75], "900 K": [668, 476, 297, 87]}}, "conductivity_over_relaxation_time_1e18_per_ohm_m_s": {"300 K": [0.032, 0.32, 3.0, 34], "600 K": [0.031, 0.31, 3.1, 33], "900 K": [0.031, 0.31, 3.1, 33]}, "conductivity_over_relaxation_time_by_axis_1e18_per_ohm_m_s": {"a": {"300 K": [0.045, 0.45, 4.5, 45], "600 K": [0.045, 0.45, 4.4, 44], "900 K": [0.044, 0.44, 4.4, 43]}, "c": {"300 K": [0.0058, 0.05, 0.14, null], "600 K": [0.0038, 0.036, 0.37, 13], "900 K": [0.005, 0.051, 0.62, 13]}}, "undoped_seebeck_coefficient_microvolt_per_K": {"600 K": -199, "900 K": -86}, "undoped_seebeck_coefficient_with_scattering_by_density_of_states_microvolt_per_K": {"600 K": 626, "900 K": 514}, "undoped_seebeck_coefficient_by_axis_microvolt_per_K": {"a": {"600 K": -211, "900 K": -99}, "c": {"600 K": 213, "900 K": 216}}, "undoped_conductivity_over_relaxation_time_1e18_per_ohm_m_s": {"600 K": 1.7e-05, "900 K": 0.002}, "undoped_conductivity_over_relaxation_time_by_axis_1e18_per_ohm_m_s": {"a": {"600 K": 2.4e-05, "900 K": 0.0029}, "c": {"600 K": 1.5e-06, "900 K": 0.00025}}, "undoped_carriers_of_each_sign_per_cm3": {"600 K": 240000000000000.0, "900 K": 3.2e+16}, "fermi_level_below_the_valence_band_top_eV": {"300 K": [-0.07, -0.01, 0.11, 0.49], "600 K": [-0.2, -0.07, 0.09, 0.48], "900 K": [-0.34, -0.15, 0.06, 0.47]}, "conductivity_mass_in_electron_masses": {"300 K": [0.88, 0.89, 0.93, 0.83], "600 K": [0.91, 0.91, 0.91, 0.84], "900 K": [0.9, 0.9, 0.89, 0.87]}, "seebeck_mass_in_electron_masses": {"300 K": [0.7, 0.68, 0.56, 1.1], "600 K": [0.63, 0.63, 0.62, 1.0], "900 K": [0.66, 0.66, 0.69, 0.95]}, "highest_power_factor_over_relaxation_time_1e10_W_per_m_K2_s": {"300 K": 3.7, "600 K": 12, "900 K": 23}, "doping_at_that_power_factor_per_cm3": {"300 K": 9e+20, "600 K": 8e+20, "900 K": 8e+20}, "seebeck_coefficient_at_that_power_factor_microvolt_per_K": {"300 K": 36, "600 K": 66, "900 K": 93}, "with_a_coefficient_of_at_least_100_microvolt_per_K": {"highest_power_factor_over_relaxation_time_1e10_W_per_m_K2_s": {"300 K": 2.4, "600 K": 8.1, "900 K": 22}, "doping_at_that_power_factor_per_cm3": {"300 K": 3e+19, "600 K": 3e+20, "900 K": 7e+20}, "seebeck_coefficient_at_that_power_factor_microvolt_per_K": {"300 K": 162, "600 K": 100, "900 K": 102}}, "gap_of_these_bands_eV": 1.33}, "structure": {"cell": {"a": 3.172, "c": 24.925}, "sites": [["W", "2d", "1/3", "2/3", 0.1253], ["Mo", "2d", "1/3", "2/3", 0.6247], ["S", "2d", "1/3", "2/3", 0.3128], ["S", "2d", "1/3", "2/3", 0.4377], ["S", "2d", "1/3", "2/3", 0.8121], ["S", "2d", "1/3", "2/3", 0.9374]], "relaxed_in": "r²SCAN+rVV10", "starting_structure": "a calculated one from the Alexandria database"}, "ground_state": {"method": "r²SCAN+rVV10", "program": "dft", "energy_above_hull_meV_per_atom": 0, "magnetic_order": "none"}, "notes_on_the_results": {"notes": ["The bands are r²SCAN's, corrected by a fit to HSE06's own levels at 36 k-points. Near the edges the fit misses a point that is left out of it by about 5 meV, on average.", "The bands have a gap of 1.33 eV, against a gap of 0.96 eV in r²SCAN with spin–orbit coupling.", "The sums count the calculated bands' states within 1.2 eV of the band edges, with BoltzTraP2's limit on the Fermi function's argument (fd._FD_XMAX) set to 60. For the second set, our script finds the mean squared velocity at each energy in bins of 0.005 meV, on up to eight randomly shifted k-meshes.", "BoltzTraP2 interpolated the bands from 652 k-points that symmetry leaves distinct, and misses further points near the edges by about 1 meV. The crystal's lattice planes lie up to 24.9 Å apart, so each k-point near a band edge was put on a line of 16 across the zone, at right angles to those planes. As a check, the sums were repeated with lines of half as many, and with a Fourier series that is smoother from one line to the next, each time with other random shifts. That changes the given tables of Seebeck coefficients and conductivities by 5% or less, with a coefficient's size taken as at least 86 μV/K and at most 500. Any that it changes by over 5%, or doesn't give, is null, as is an axis's coefficient wherever its conductivity is. So is any mass or power factor that rests on one, or itself changes by over 10%, or whose best doping isn't settled.", "The undoped values hang on the gap, and the coefficient above all on the assumption that electrons and holes have the same relaxation time. At 600 and 900 K the two sets disagree even in its sign, so the bands alone don't settle it. At 600 and 900 K they hold only for a perfect crystal, since a real one's defects can outnumber so few carriers. At 300 K so few carriers cross the gap that they aren't given.", "The values without an axis are for grains of all orientations side by side. It can conduct under 5% as well along c as it does at best, so the coefficient there is of little use, and a few carriers of the other sign can set it.", "The highest power factor is sought among the dopings of 10¹⁷ to 10²¹ per cm³ that give the coefficient the carriers' own sign, and leave the Fermi level within 0.5 eV of the gap. At 300, 600 and 900 K its coefficient is under 100 μV/K in size, so the carriers' own conduction of heat would leave a poor thermoelectric.", "The remaining notes are on the crystal's structure and ground state.", "The crystal's relaxation moved far from the starting structure.", "At its size, the gap in r²SCAN+rVV10 is typically 20 to 40% too narrow, by our tests, and can be under half the real one."]}, "run_times": {"this_property": ["r²SCAN single point, 2 runs (12 atoms): 4 s (49 k-points) and 21 s (225 k-points) on 4 vCPUs.", "r²SCAN single point with band energies (12 atoms, 144 k-points, bands at 122 k-points): 8 s on 16 vCPUs (AMD EPYC).", "r²SCAN single point with band energies, 2 runs (12 atoms, 144 k-points): 6 s (bands at 21 k-points) and 20 s (bands at 17 k-points) on 4 vCPUs.", "r²SCAN+SOC single point with band energies, 10 runs (12 atoms, 144 k-points): from 8 s (bands at 4 k-points) to 2.5 min (bands at 117 k-points) on 16 vCPUs, summing to 7.0 min.", "Gaussian-process model of a hybrid's correction to the bands, 3 runs: 1 to 2 s each on 4 vCPUs (Intel Xeon), summing to 4 s.", "HSE06+SOC single point with band energies, 2 runs (12 atoms, 27 k-points, light settings): 88 s (bands at 12 k-points) and 1.8 min (bands at 18 k-points) on 16 vCPUs (AMD EPYC).", "BoltzTraP2, band interpolation and Boltzmann transport, 3 runs (12 atoms, 10 bands): from 16 s (332 irreducible k-points) to 75 s (652 irreducible k-points) on 4 vCPUs (AMD EPYC), summing to 2.6 min.", "Together these used 3.0 vCPU-hours."]}}